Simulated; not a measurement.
{"material": "AlN with Be on 12.5% of the cation sites and Hf on 12.5% of the cation sites, stress-free", "wanted": "its permittivity, stiffness and piezoelectric constants", "series": ["AlN with 6 X on cation sites and 6 Hf on cation sites, in a cell of 48 formula units, stress-free: the element X changes", "AlN with 6 Be on cation sites and 6 X on cation sites, in a cell of 48 formula units, stress-free: the element X changes", "AlN with n Be on cation sites and n Hf on cation sites, in a cell of 48 formula units, stress-free: the number n changes"], "method": "Plane-wave PAW DFT in our DFT code, at 0 K, in a neutral periodic cell of 48 formula units, Al36Be6Hf6N48, with a smooth cutoff centred at 570 eV (510 in HSE06). Structures were searched with the learned potential PET-MAD, and relaxed on the forces of r²SCAN+rVV10. The cations are in one fixed quasi-random arrangement. The cell's a and c are relaxed, and it keeps its hexagonal shape. Values in r²SCAN, PBEsol, LDA and HSE06 are each relaxed again in that functional, on its own lattice. Gaps are between the last filled and the first empty level on four k-points that include Γ, after a search for lower electronic states. Optical permittivities and Born charges are by perturbation theory, on k-points that our DFT code refines. The ions' harmonic response, the stiffness and the Berry phases are by finite differences on the k-point (¼, ¼, ¼), and in HSE06 on those four points.", "definitions": "Permittivities are relative and at fixed strain, stiffnesses are at fixed field, and piezoelectric constants are the proper ones. All are those of one domain, with no part from moving walls, hopping defects or a change of phase. Axis 3 is c, from a cation to the anion that it bonds along c, and the tensors are averaged about it. d33f = e33/C33 and e31f = e31 − e33·C13/C33 are a clamped film's, kt² = e33²/(e33² + ε₀·ε33·C33), and the sound speed is the longitudinal one at open circuit. The effective polar frequency is that at which one vibration with all the Born charges' strength would give the ions' part of the permittivity. The shifts are means along axis 3, for a field or a strain along it, and linearity is tested only there. Coordinations are Hoppe's effective ones.", "known_errors": ["Mean errors of r²SCAN+rVV10 against measurements at room temperature, with marks that were set beforehand: undoped wurtzites' stiffness, 5% on 15 values (mark 10%); undoped wurtzites' piezoelectric constants, 17% on 6 values (mark 20%); undoped wurtzites' static permittivity, 8% on 5 values (mark 15%); AlScN's stiffness, 5% on 14 values (mark 10%) and 8% on 6 changes with doping (mark 50%); AlScN's piezoelectric constants e, 10% on 11 values (mark 20%) and 22% on 2 changes with doping (mark 50%); AlScN's piezoelectric constants d, 13% on 7 values (mark 30%); d33 in wurtzite alloys other than AlScN, 57% on 4 values (mark 30%), which misses; their gain in d33, 37% on 6 changes with doping (mark 50%); AlN alloys' coupling, 36% on 7 values (mark 30%) and 65% on 2 changes with doping (mark 50%), which misses; AlN alloys' sound speed, 6% on 5 values (mark 7%) and 20% on 3 changes with doping (mark 50%); AlN alloys' static permittivity, 19% on 8 values (mark 20%); wurtzites' optical permittivity, 12% on 11 values (mark 10%) and 37% on 5 changes with doping (mark 50%), which misses.", "For AlN and its alloys alone, the sizes were off by these amounts: static permittivity −35 to +15% (9 values); constants e −13 to +24% (14 values); constants d −22 to +28% (9 values); coupling −4 to +94% (7 values); stiffness −16 to +14% (19 values); optical permittivity −6 to −3% (3 values).", "Most alloys' measured values are films' or resonators', and laboratories differ by up to about half, so that error may not all be the method's. Strained films, GaN's piezoelectric constants and hosts other than AlN, GaN and ZnO weren't checked against measurements.", "Against denser k-meshes, in three alloys, the semilocal permittivities, stiffnesses and e33 moved by 0.2% at most, and the shears' e by under 2%.", "In 8 polar cells VASP, along our DFT code's patterns of shifts, differed on average by 12.6% in the ions' part of ε33, 1.2% in e33 and 0.3% in C33.", "In 12 nitride alloys, the standard deviation between two or three quasi-random arrangements was 0 to 8% in e33, 1 to 12% in d33f and 0 to 5% in ε33."], "doubts": ["Some of these results are doubtful; see the notes after them."], "phases": {"wurtzite": {"static_permittivity_33": {"r²SCAN+rVV10": 15.38, "r²SCAN": 15.82, "PBEsol": 14.77, "LDA": 14.29, "HSE06": 17.44}, "static_permittivity_11": {"r²SCAN+rVV10": 9.35, "r²SCAN": 9.41, "PBEsol": 9.83, "LDA": 9.6, "HSE06": 9.33}, "optical_permittivity_33": {"r²SCAN+rVV10": 4.96, "r²SCAN": 4.94, "PBEsol": 5.45, "LDA": 5.36, "HSE06": 4.8}, "optical_permittivity_11": {"r²SCAN+rVV10": 4.71, "r²SCAN": 4.69, "PBEsol": 5.14, "LDA": 5.06, "HSE06": 4.57}, "e33_C_per_m2": {"r²SCAN+rVV10": 2.31, "r²SCAN": 2.24, "PBEsol": 2.55, "LDA": 2.63, "HSE06": 2.15}, "e31_C_per_m2": {"r²SCAN+rVV10": -0.77, "r²SCAN": -0.74, "PBEsol": -0.79, "LDA": -0.82, "HSE06": -0.77}, "e15_C_per_m2": {"r²SCAN+rVV10": -0.2, "r²SCAN": -0.18, "PBEsol": -0.24, "LDA": -0.26, "HSE06": -0.2}, "d33_pm_per_V": {"r²SCAN+rVV10": 12.4, "r²SCAN": 12.0, "PBEsol": 15.5, "LDA": 15.2, "HSE06": 12.0}, "d31_pm_per_V": {"r²SCAN+rVV10": -4.8, "r²SCAN": -4.6, "PBEsol": -5.9, "LDA": -5.8, "HSE06": -4.7}, "d15_pm_per_V": {"r²SCAN+rVV10": -1.8, "r²SCAN": -1.6, "PBEsol": -2.3, "LDA": -2.4, "HSE06": -1.7}, "d33f_pm_per_V": {"r²SCAN+rVV10": 8.13, "r²SCAN": 7.93, "PBEsol": 9.79, "LDA": 9.6, "HSE06": 7.68}, "e31f_C_per_m2": {"r²SCAN+rVV10": -1.81, "r²SCAN": -1.74, "PBEsol": -2.03, "LDA": -2.1, "HSE06": -1.75}, "thickness_coupling_kt2_percent": {"r²SCAN+rVV10": 12.1, "r²SCAN": 11.3, "PBEsol": 16.0, "LDA": 16.6, "HSE06": 9.7}, "C33_GPa": {"r²SCAN+rVV10": 284, "r²SCAN": 283, "PBEsol": 261, "LDA": 274, "HSE06": 280}, "C11_GPa": {"r²SCAN+rVV10": 348, "r²SCAN": 346, "PBEsol": 326, "LDA": 342, "HSE06": 346}, "C12_GPa": {"r²SCAN+rVV10": 146, "r²SCAN": 142, "PBEsol": 142, "LDA": 150, "HSE06": 146}, "C13_GPa": {"r²SCAN+rVV10": 128, "r²SCAN": 126, "PBEsol": 126, "LDA": 133, "HSE06": 128}, "C44_GPa": {"r²SCAN+rVV10": 112, "r²SCAN": 112, "PBEsol": 103, "LDA": 108, "HSE06": 113}, "sound_speed_along_c_km_per_s": {"r²SCAN+rVV10": 8.45, "r²SCAN": 8.4, "PBEsol": 8.3, "LDA": 8.43, "HSE06": 8.27}, "gap_eV": {"r²SCAN+rVV10": 2.83, "r²SCAN": 2.86, "PBEsol": 2.41, "LDA": 2.37, "HSE06": 3.66}, "lattice_constants_A": {"r²SCAN+rVV10": [3.153, 4.909], "r²SCAN": [3.157, 4.919], "PBEsol": [3.16, 4.906], "LDA": [3.136, 4.864], "HSE06": [3.157, 4.901]}, "what_explains_them_in_r²SCAN+rVV10": {"c_over_a": 1.557, "mean_u": 0.3893, "least_and_most_buckling_of_a_column_A": [0.4, 0.69], "volume_per_cation_site_A3": 21.13, "density_g_per_cm3": 4.532, "by_element": {"Al": {"coordination": 4.0, "bond_A": 1.892, "bader_charge_e": 2.5, "born_charge_11_33_e": [2.59, 2.77], "shift_against_N_pm_per_MV_per_cm": 0.41, "shift_against_N_pm_per_percent_of_strain": 1.08}, "Hf": {"coordination": 4.0, "bond_A": 2.035, "bader_charge_e": 2.33, "born_charge_11_33_e": [3.54, 4.2], "shift_against_N_pm_per_MV_per_cm": 1.64, "shift_against_N_pm_per_percent_of_strain": 2.63}, "Be": {"coordination": 3.8, "bond_A": 1.825, "bader_charge_e": 1.73, "born_charge_11_33_e": [1.82, 1.85], "shift_against_N_pm_per_MV_per_cm": 2.1, "shift_against_N_pm_per_percent_of_strain": -0.04}, "N": {"coordination": 3.9, "bond_A": 1.898, "bader_charge_e": -2.38, "born_charge_11_33_e": [-2.61, -2.84]}}, "largest_shear_stress_that_the_held_shape_leaves_GPa": 0.5, "effective_polar_frequency_11_33_per_cm": [609, 438], "ions'_part_of_the_permittivity_33": {"linear": 10.42, "between fields of ±1 MV/cm": 19.13}, "with_the_ions_clamped": {"e33_C_per_m2": -0.46, "C33_GPa": 438}, "ions'_part_of_e33_C_per_m2": {"linear": 2.77, "between strains of ±0.5%": 2.76}}}}, "changes": {"from": "AlN, stress-free", "the wurtzite phase's static permittivity along c": {"r²SCAN+rVV10": 6.23, "r²SCAN": 6.65, "PBEsol": 4.98, "LDA": 4.76, "HSE06": 8.29, "methods_agree_on_the_sign": "yes"}, "the wurtzite phase's e33, in C/m²": {"r²SCAN+rVV10": 0.8, "r²SCAN": 0.78, "PBEsol": 0.96, "LDA": 0.99, "HSE06": 0.62, "methods_agree_on_the_sign": "yes"}, "the wurtzite phase's d33 with its plane clamped, in pm/V": {"r²SCAN+rVV10": 4.21, "r²SCAN": 4.12, "PBEsol": 5.31, "LDA": 5.17, "HSE06": 3.66, "methods_agree_on_the_sign": "yes"}, "the wurtzite phase's thickness coupling kt², in %": {"r²SCAN+rVV10": 5.3, "r²SCAN": 4.9, "PBEsol": 8.4, "LDA": 8.7, "HSE06": 2.6, "methods_agree_on_the_sign": "yes"}, "the wurtzite phase's C33, in GPa": {"r²SCAN+rVV10": -100, "r²SCAN": -101, "PBEsol": -93, "LDA": -97, "HSE06": -101, "methods_agree_on_the_sign": "yes"}}, "r²SCAN+rVV10_structure_of_the_wurtzite_phase": {"cell_A": [[9.459, 0.0, 0.0], [0.0, 10.922, 0.0], [0.0, 0.0, 9.819]], "fractional_positions": {"Al": "0.9983 0.0041 0.9987; 0.1656 0.2429 0.9976; 0.0041 0.1611 0.2528; 0.1684 0.4082 0.2490; 0.0004 0.9987 0.5010; 0.1704 0.2391 0.5067; 0.0047 0.1666 0.7499; 0.1700 0.4107 0.7549; 0.0019 0.4971 0.9956; 0.0036 0.6732 0.2567; 0.1691 0.9269 0.2549; 0.9996 0.4984 0.5071; 0.1671 0.7609 0.5161; 0.9941 0.6633 0.7449; 0.1745 0.9336 0.7444; 0.3325 0.1619 0.2525; 0.4978 0.4013 0.2501; 0.4984 0.2393 0.5186; 0.3361 0.4951 0.9881; 0.5047 0.7671 0.9859; 0.4955 0.9322 0.2490; 0.4950 0.7645 0.5143; 0.4929 0.9284 0.7549; 0.8340 0.2385 0.9959; 0.6634 0.1575 0.2508; 0.6637 0.9975 0.4988; 0.8337 0.2444 0.5048; 0.6714 0.1599 0.7472; 0.8311 0.4129 0.7554; 0.6622 0.5021 0.9860; 0.8320 0.7554 0.9947; 0.8343 0.9241 0.2466; 0.6675 0.4961 0.5160; 0.8340 0.7543 0.5066; 0.6602 0.6678 0.7524; 0.8310 0.9195 0.7552", "Hf": "0.1648 0.7582 0.9657; 0.4980 0.2377 0.9684; 0.3290 0.6696 0.2325; 0.3369 0.4988 0.5103; 0.8349 0.4120 0.2405; 0.6659 0.6726 0.2474", "Be": "0.3341 0.0052 0.0014; 0.3367 0.0068 0.5096; 0.3244 0.1582 0.7527; 0.5047 0.4139 0.7587; 0.3426 0.6661 0.7551; 0.6648 0.9965 0.0034", "N": "0.0015 0.0012 0.1927; 0.1644 0.2470 0.1926; 0.9994 0.1654 0.4440; 0.1583 0.4104 0.4427; 0.9972 0.0011 0.6924; 0.1705 0.2481 0.6957; 0.9995 0.1680 0.9417; 0.1663 0.4138 0.9468; 0.0138 0.5083 0.1915; 0.1533 0.7618 0.1849; 0.0026 0.6670 0.4509; 0.1676 0.9193 0.4475; 0.9996 0.4958 0.6976; 0.1691 0.7507 0.7144; 0.9835 0.6576 0.9370; 0.1696 0.9367 0.9375; 0.3295 0.0029 0.1860; 0.5012 0.2423 0.1886; 0.3359 0.1654 0.4439; 0.5131 0.4073 0.4435; 0.3355 0.0101 0.6838; 0.5027 0.2521 0.7132; 0.3164 0.1546 0.9346; 0.5010 0.4228 0.9358; 0.3353 0.4851 0.1931; 0.4999 0.7681 0.1835; 0.3316 0.6785 0.4444; 0.4963 0.9210 0.4419; 0.3352 0.5049 0.7121; 0.4919 0.7510 0.7046; 0.3476 0.6635 0.9590; 0.4992 0.9304 0.9455; 0.6674 0.9980 0.1894; 0.8338 0.2348 0.1912; 0.6673 0.1655 0.4456; 0.8330 0.4166 0.4488; 0.6673 0.9968 0.6888; 0.8359 0.2496 0.6952; 0.6830 0.1481 0.9385; 0.8321 0.4118 0.9551; 0.6519 0.4952 0.1841; 0.8454 0.7552 0.1907; 0.6628 0.6659 0.4555; 0.8331 0.9153 0.4403; 0.6650 0.4984 0.7054; 0.8299 0.7503 0.6960; 0.6668 0.6706 0.9498; 0.8344 0.9173 0.9462"}}, "notes_on_the_results": {"doubts": ["The wurtzite phase's ions don't respond linearly to fields of ±1 MV/cm in r²SCAN+rVV10, so its linear values may hold only for much smaller ones."]}, "run_times": ["one phase's search with PET-MAD, and its r²SCAN+rVV10 relaxations in our DFT code, 2 runs (96 atoms): 196 to 250 s each on 8 vCPUs (Intel Xeon).", "r²SCAN+rVV10 relaxations and responses to fields and strains, for 1 phase, in our DFT code (96 atoms): 672 s on 16 vCPUs (AMD EPYC).", "the phases relaxed again in r²SCAN, in our DFT code, with steps from PET-MAD (96 atoms): 44 s on 8 vCPUs (Intel Xeon).", "r²SCAN relaxations and responses to fields and strains, for 1 phase, in our DFT code (96 atoms): 1,361 s on 16 vCPUs (Intel Xeon).", "the phases relaxed again in PBEsol, in our DFT code, with steps from PET-MAD (96 atoms): 33 s on 8 vCPUs (AMD EPYC).", "PBEsol relaxations and responses to fields and strains, for 1 phase, in our DFT code (96 atoms): 495 s on 16 vCPUs (Intel Xeon).", "the phases relaxed again in LDA, in our DFT code, with steps from PET-MAD (96 atoms): 52 s on 8 vCPUs (Intel Xeon).", "LDA relaxations and responses to fields and strains, for 1 phase, in our DFT code (96 atoms): 537 s on 16 vCPUs (Intel Xeon).", "HSE06 relaxations and responses to fields and strains, for 1 phase, in our DFT code (96 atoms): 7,561 s on 16 vCPUs (Intel Xeon)."]}